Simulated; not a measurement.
{"formula": "Eu3GdAl8", "space_group": "R3m", "property": "Mössbauer parameters", "of": {"nucleus": "155Gd"}, "method": {"name": "r²SCAN", "program": "dft", "known_error": "In our tests its isomer shifts missed 17 measured ones by 0.02 mm/s on average, of a range of 0.7."}, "notes": ["The parameters are for atoms at rest. Velocities are for the γ ray of 86.5 keV. The coupling is eQVzz, for the ground level's tabulated quadrupole moment Q of +1270 mb (Stone, IAEA, INDC(NDS)-0833, 2021).", "The isomer shift is against a source in SmPd₃, from the density at the nucleus by a straight line that is fitted to the measured shifts of 17 sites. Thirteen of those sites are in closely related silicides, and none is in an oxide. In our tests on three metals, Vzz was 0.4 to 1.6 times the measured one.", "Spin–orbit coupling is left out, which can move the gradients at and beside Eu and Gd. In our tests it moved some heavy elements' by next to nothing, and Bi's in Bi₂Se₃ by over half.", "The gradients are those of the magnetic state, whose order, uneven filling of the orbitals or slight distortion can give a site a gradient or an asymmetry that the structure's symmetry forbids.", "The remaining notes are on the crystal's structure and ground state.", "r²SCAN puts Eu's filled 4f levels too high, which narrows the gap of a compound of divalent Eu or closes it, and its volume can be 5% too small.", "r²SCAN can choose the wrong magnetic order in a metal."], "structure": {"cell": {"a": 5.662, "c": 27.63}, "sites": [["Eu", "3a", 0, 0, 0], ["Eu", "3a", 0, 0, 0.124], ["Eu", "3a", 0, 0, 0.4982], ["Gd", "3a", 0, 0, 0.6237], ["Al", "3a", 0, 0, 0.3116], ["Al", "3a", 0, 0, 0.8112], ["Al", "9b", 0.1661, 0.8339, 0.896], ["Al", "9b", 0.1674, 0.8326, 0.3936]], "relaxed_in": "r²SCAN", "starting_structure": "a guess, made by putting other elements into another crystal's structure, and relaxing or resizing it with learned potentials"}, "values": {"sites": {"Gd": {"isomer_shift_mm_per_s": 0.41, "quadrupole_coupling_mm_per_s": 0.72, "Vzz_1e21_V_per_m2": 1.63, "asymmetry": 0, "Vzz_axis": "along c (towards a neighbouring Eu)"}}}, "ground_state": {"method": "r²SCAN", "program": "dft", "energy_above_hull_meV_per_atom": 6, "magnetic_order": "antiferromagnetic"}, "notes_on_the_results": {"notes": ["No hyperfine field is given, since in our tests at Eu and Gd its contact part was 3 to 8 times the whole measured field."]}, "run_times": {"this_property": ["r²SCAN single point with electric field gradients, 2 runs (24 atoms, spin-polarised): 1.7 min (196 k-points) and 3.2 min (432 k-points) on 16 vCPUs (Intel Xeon)."]}}